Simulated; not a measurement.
{"formula": "Cs3TlMn2Br9", "space_group": "P-3m1", "property": "magnetic ground state among collinear orders", "method": {"name": "r²SCAN+U+rVV10 (U = 1.7 eV on Mn)", "program": "dft", "known_error": "On oxides and halides with a U in our tests, it told rightly whether a magnet has a net moment or is an antiferromagnet in 158 of 184, missed measured ordered moments by 0.3 μB on average, and gave an order to 10 of 11 that really have none. Its competing phases and elements may have used any of our builds. Put on one zero, their energies agreed within 0.13 meV per atom in nine of ten, but about one magnetic run in fifty ended in another state."}, "notes": ["The moments are spins alone, and a site's is that within a sphere whose radius is about 0.4 of its atom's shortest bond.", "A label such as Br2 counts that element's sites, in the structure's order.", "The values with spin–orbit coupling rest on a further run, with no atom moved and the spins started along c. All the others leave it out."], "caution": "Some of these results are doubtful; see the notes after them.", "values": {"magnetic_order": "antiferromagnetic", "kind_of_order_is_decided_in_this_method": true, "net_moment_μB_per_formula_unit": 0.0, "site_moments_μB": {"Tl": [0.15, -0.15], "Mn": [4.45, -4.45], "Br2": [0.03, -0.03]}, "with_spin_orbit": {"sizes_of_spin_moments_μB": {"Tl": 0.16, "Mn": 4.45}}, "without_it_on_the_same_k_points": {"sizes_of_spin_moments_μB": {"Tl": 0.16, "Mn": 4.45}}, "list_of_orders": [{"order": "the ground state's order (spins opposed in all of the Mn–Mn pairs at 5.39 Å and none at 7.94 Å)", "energy_meV_per_magnetic_atom": -9.7}, {"order": "spins opposed in 2/3 of the Mn–Mn pairs at 5.39 Å and 2/3 at 7.94 Å", "energy_meV_per_magnetic_atom": -0.6}, {"order": "parallel spins", "energy_meV_per_magnetic_atom": 0}, {"order": "spins opposed in 1/3 of the Mn–Mn pairs at 5.39 Å and 2/3 at 7.94 Å", "energy_meV_per_magnetic_atom": 4.9}]}, "structure": {"cell": {"a": 7.76, "c": 9.546}, "sites": [["Cs", "1a", 0, 0, 0], ["Cs", "2d", "1/3", "2/3", 0.3338], ["Tl", "1b", 0, 0, 0.5], ["Mn", "2d", "1/3", "2/3", 0.8434], ["Br", "3e", 0.5, 0, 0], ["Br", "6i", 0.1752, 0.8248, 0.6802]], "relaxed_in": "r²SCAN+U+rVV10 (U = 1.7 eV on Mn)", "starting_structure": "a calculated one from the Alexandria database"}, "ground_state": {"method": "r²SCAN+U+rVV10", "program": "dft", "energy_above_hull_meV_per_atom": 36}, "notes_on_the_results": {"notes": ["By their coarse meshes of k-points, the list's energies can be several meV off.", "Spins are opposed in all of the Mn–Mn pairs at 5.39 Å and in none at 7.76 Å. The spins form (001) layers 3.0 to 6.6 Å apart, two up and two down. The pairs that Br bridges at over 140° are Mn–Br–Mn at 5.39 Å (180°), all opposed.", "This is the lowest state found from 12 collinear starts. The list's distances and energies, per Mn, are from rougher runs with fewer k-points, on the structure relaxed from parallel spins. With the full k-points, and relaxed only where that promised a gain, this state lies 9.8 meV per Mn below parallel spins. Relaxing this order promised next to no gain, so its structure is the one to which the parallel start relaxed. The list leaves out further states, from +19.4 up.", "The electrons with a U may settle in several states, and this is the lowest that a search found in this cell.", "The ground state's Fermi level lies about 1.0 eV below a gap of about 2.4 eV, with 2 holes between them for every 30 atoms.", "The crystal comes out as a metal with its U, which suits insulators: a U favours moments, and an order of charges or orbitals that would open a gap can be missed."]}}